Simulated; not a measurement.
{"formula": "Ni5Zn2Ga", "space_group": "I4/mmm", "property": "electric field gradients and quadrupole couplings", "method": {"name": "r²SCAN", "program": "our DFT code", "known_error": "In our tests on 74 crystals, 83 quadrupole couplings of various elements lay typically 10% from the measured ones, and within 25% four times in five, though small ones can be far off."}, "notes": ["The gradients are for atoms at rest. Vzz is the tensor's principal value of largest size. A coupling is the size of eQVzz/h, for the isotope's tabulated quadrupole moment Q (Stone, IAEA, INDC(NDS)-0833, 2021). A site's number counts its element's sites in the structure's order."], "caution": "Some of these results are doubtful; see the notes after them.", "structure": {"cell": {"a": 3.748, "c": 12.873}, "sites": [["Ni", "2a", 0, 0, 0], ["Ni", "8g", 0, 0.5, 0.1233], ["Zn", "4e", 0, 0, 0.2485], ["Ga", "2b", 0, 0, 0.5]], "relaxed_in": "r²SCAN", "starting_structure": "a calculated one from the Alexandria database"}, "values": {"sites": {"Ni1": {"Vzz_1e21_V_per_m2": -2.8, "asymmetry": 0.0, "isotope": "61Ni", "quadrupole_coupling_size_MHz": 11.0, "highest_NQR_line_MHz": 5.49}, "Ni2": {"Vzz_1e21_V_per_m2": -2.66, "asymmetry": 0.68, "isotope": "61Ni", "quadrupole_coupling_size_MHz": 10.4, "highest_NQR_line_MHz": 5.6}, "Zn": {"Vzz_1e21_V_per_m2": -1.02, "asymmetry": 0.0, "isotope": "67Zn", "quadrupole_coupling_size_MHz": 3.0, "highest_NQR_line_MHz": 0.899}, "Ga": {"Vzz_1e21_V_per_m2": -0.04}}}, "ground_state": {"method": "r²SCAN", "program": "our DFT code", "energy_above_hull_meV_per_atom": 23, "magnetic_order": "none"}, "notes_on_the_results": {"notes": ["At Ga, a coarser mesh of k-points changes the gradient by 41%.", "By Löwdin's projections, Ga's p orbital along the axis of Vzz holds 0.96 electrons, and the two across it 0.92 each on average. These counts move charge from anions to cations, so they compare only between sites with like neighbours, and to about 0.03 electron. In our tests an imbalance of under 0.2 electron followed the gradient poorly.", "The gradient at Ni1 and Ni2 is less sure than the known error says. In our repeats of gradients over 0.3 × 10²¹ V/m² that passed our other checks, our DFT code's and VASP's sizes differed by over a quarter at 17 of 48 sites of Ni and 12 of 44 of Ir, against 4% of all others.", "At Ni1, Ni2 and Zn, a coarser mesh of k-points may change the gradient by up to a quarter, or by 0.04 × 10²¹ V/m² where it is small.", "At Ga the asymmetry comes out as 0.00, with Vzz along c, and 69Ga's coupling and highest NQR line as 0.15 and 0.075 MHz. Only Vzz is given as a value, and it shows only that the gradient is near zero, since in a metal so small a one may be mostly the k-mesh's noise."]}, "run_times": {"this_property": ["Our DFT code, r²SCAN single point with electric field gradients (8 atoms, 4,608 k-points): 20 s on 16 vCPUs (AMD EPYC).", "Our DFT code, r²SCAN single point with electric field gradients (8 atoms, 2,304 k-points): 32 s on 4 vCPUs (AMD EPYC).", "Our DFT code, r²SCAN single point (8 atoms, 1,024 k-points): 24 s on 4 vCPUs (AMD EPYC).", "Together these used 9.1 vCPU-minutes."]}}